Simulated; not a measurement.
{"formula": "C16H12O9", "space_group": "P-1", "property": "relaxed structure and formation energy", "method": {"name": "r²SCAN+rVV10", "program": "dft", "known_error": "On molecular and organic crystals with hydrogen in our tests, none with a Hubbard U, it put 14 formation energies 0.1 eV per atom below their measured enthalpies, and made volumes 5% too small, on average. Its competing phases and elements may have used any of our builds. Put on one zero, their energies agreed within 0.13 meV per atom in nine of ten, but about one magnetic run in fifty ended in another state."}, "notes": ["The hull is built from a list of measured and predicted phases of these elements, in the same method. Most of those were relaxed by a learned potential and then loosely by DFT, which in a few left the potential's cell as it was.", "The formation energy leaves out zero-point energy, which matters with so much hydrogen.", "The cohesive energy is relative to free atoms, and not to free molecules.", "An organic compound can lie far above the hull and still keep, since its bonds change only over high barriers.", "The groups are judged by their atoms' distances, and leave out bonds to metals.", "A label such as C1 counts that element's sites, in the structure's order.", "The formation energy is relative to graphite, H₂ molecules and O₂ molecules.", "Our list of phases has no other structure of this formula, so none was compared.", "In a crystal of molecules, the gap in r²SCAN+rVV10 was typically 35 to 45% narrower than by G₀W₀ in our tests."], "values": {"formation_energy_eV_per_atom": -0.528, "energy_above_hull_meV_per_atom": 159, "cohesive_energy_eV_per_atom": 5.31, "band_gap_eV": 3.26, "gap_is_direct": false, "least_direct_gap_eV": 3.3, "density_g_per_cm3": 1.6, "volume_Å3_per_atom": 9.75, "magnetic_order": "none", "covalent_groups_of_non_metals_per_formula_unit": {"C16H10O8": 1, "H2O": 1}, "dimensions_of_bonding": 0, "is_polar": false, "nearest_neighbours_Å": {"H–O": 0.98, "C–H": 1.08, "C–O": 1.22, "C–C": 1.38}, "neighbours": {"C1, C4, C5, C8, C12 and C15": "3 C at 1.39 to 1.50 Å", "C2, C3, C7, C9, C10 and C13": "1 H at 1.08 Å and 2 C at 1.38 to 1.40 Å (C–C–C 120 to 122°)", "C6, C11, C14 and C16": "2 O at 1.22 to 1.31 Å (121 to 125° apart) and 1 C at 1.48 to 1.50 Å", "H1": "1 O at 0.98 Å, facing 1 O at 1.76 Å (O–H···O 179°)", "H2, H4, H6, H7, H8 and H9": "1 C at 1.08 Å", "H3, H5, H11 and H12": "1 O at 0.98 to 1.02 Å, facing 1 O at 1.56 to 1.71 Å (O–H···O 156 to 176°)", "H10": "1 O at 1.04 Å, facing 1 O at 1.48 Å (O–H···O 178°)", "O1, O5, O8 and O9": "1 H at 1.00 to 1.04 Å and 1 C at 1.29 to 1.31 Å", "O2, O4, O6 and O7": "1 C at 1.22 to 1.24 Å", "O3": "2 H at 0.98 Å (105° apart)"}, "lowest_mixture_of_other_formulas": [{"formula": "H2O", "space_group": "R-3", "share_of_atoms": 0.486, "formation_energy_eV_per_atom": -1.067, "structure_is_from": "the Materials Project"}, {"formula": "C", "share_of_atoms": 0.392}, {"formula": "CO2", "space_group": "Pa-3", "share_of_atoms": 0.122, "formation_energy_eV_per_atom": -1.384, "structure_is_from": "the Materials Project"}], "energy_above_that_mixture_meV_per_atom": 159}, "structure": {"cell": {"a": 6.69, "b": 11.115, "c": 11.223, "alpha": 117.16, "beta": 100.69, "gamma": 92.58}, "sites": [["C", "2i", 0.0433, 0.4758, 0.2015], ["C", "2i", 0.0585, 0.7031, 0.221], ["C", "2i", 0.0995, 0.2717, 0.7103], ["C", "2i", 0.1156, 0.4988, 0.7281], ["C", "2i", 0.1291, 0.577, 0.1762], ["C", "2i", 0.1332, 0.3455, 0.163], ["C", "2i", 0.185, 0.3719, 0.6858], ["C", "2i", 0.2068, 0.5984, 0.6929], ["C", "2i", 0.2424, 0.7391, 0.7826], ["C", "2i", 0.2567, 0.552, 0.5651], ["C", "2i", 0.3012, 0.5508, 0.1062], ["C", "2i", 0.3152, 0.8319, 0.7439], ["C", "2i", 0.3324, 0.6436, 0.5268], ["C", "2i", 0.3446, 0.9793, 0.8498], ["C", "2i", 0.3582, 0.7841, 0.6133], ["C", "2i", 0.4173, 0.8795, 0.5636], ["H", "2i", 0.0643, 0.0378, 0.1812], ["H", "2i", 0.1292, 0.7798, 0.2017], ["H", "2i", 0.1494, 0.1769, 0.0035], ["H", "2i", 0.1565, 0.1745, 0.6764], ["H", "2i", 0.2288, 0.1663, 0.2363], ["H", "2i", 0.2184, 0.7777, 0.8856], ["H", "2i", 0.23, 0.444, 0.4921], ["H", "2i", 0.3097, 0.352, 0.6335], ["H", "2i", 0.3651, 0.6054, 0.426], ["H", "2i", 0.3647, 0.9984, 0.1524], ["H", "2i", 0.457, 0.608, 0.0116], ["H", "2i", 0.4639, 0.1032, 0.5719], ["O", "2i", 0.0707, 0.256, 0.0321], ["O", "2i", 0.1979, 0.0264, 0.8995], ["O", "2i", 0.2102, 0.073, 0.2251], ["O", "2i", 0.2444, 0.3259, 0.25], ["O", "2i", 0.349, 0.6402, 0.0666], ["O", "2i", 0.3912, 0.4515, 0.0881], ["O", "2i", 0.3882, -0.0001, 0.6187], ["O", "2i", 0.4758, 0.9471, 0.104], ["O", "2i", 0.4973, 0.8253, 0.4558]], "relaxed_in": "r²SCAN+rVV10", "before_relaxation": {"source": "a measured one from the Crystallography Open Database", "space_group": "P-1", "cell": {"a": 6.86, "b": 11.339, "c": 11.562, "alpha": 118.14, "beta": 97.34, "gamma": 94.47}, "sites": [["C", "2i", 0.0408, 0.4734, 0.2032], ["C", "2i", 0.0495, 0.6933, 0.2149], ["C", "2i", 0.1069, 0.2826, 0.7166], ["C", "2i", 0.1176, 0.502, 0.7272], ["C", "2i", 0.1241, 0.5721, 0.1745], ["C", "2i", 0.1296, 0.3453, 0.1646], ["C", "2i", 0.1882, 0.3794, 0.6881], ["C", "2i", 0.2085, 0.6013, 0.6911], ["C", "2i", 0.2489, 0.741, 0.7808], ["C", "2i", 0.253, 0.5553, 0.5644], ["C", "2i", 0.2963, 0.5479, 0.105], ["C", "2i", 0.3206, 0.8321, 0.7421], ["C", "2i", 0.3284, 0.6463, 0.5265], ["C", "2i", 0.3477, 0.9804, 0.8472], ["C", "2i", 0.359, 0.785, 0.6133], ["C", "2i", 0.4193, 0.8796, 0.5634], ["H", "2i", 0.081, 0.041, 0.191], ["H", "2i", 0.1048, 0.7582, 0.1958], ["H", "2i", 0.1426, 0.1961, 0.0167], ["H", "2i", 0.1573, 0.2017, 0.6897], ["H", "2i", 0.211, 0.159, 0.235], ["H", "2i", 0.2273, 0.7729, 0.8676], ["H", "2i", 0.2322, 0.4629, 0.5046], ["H", "2i", 0.2929, 0.362, 0.6416], ["H", "2i", 0.3589, 0.614, 0.4417], ["H", "2i", 0.3942, 0.9928, 0.1442], ["H", "2i", 0.4355, 0.616, 0.0268], ["H", "2i", 0.4954, 0.1186, 0.5713], ["O", "2i", 0.0748, 0.2569, 0.0366], ["O", "2i", 0.205, 0.0276, 0.894], ["O", "2i", 0.2047, 0.0732, 0.2263], ["O", "2i", 0.2316, 0.3266, 0.2463], ["O", "2i", 0.3354, 0.6316, 0.06], ["O", "2i", 0.3911, 0.4576, 0.0916], ["O", "2i", 0.3954, 0, 0.6236], ["O", "2i", 0.4758, 0.9469, 0.1058], ["O", "2i", 0.4933, 0.8272, 0.4565]]}}, "measured": ["Measured at 294 K: a = 6.860 Å, b = 11.339 Å, c = 11.562 Å, α = 118.14°, β = 97.34° and γ = 94.47° (Jiang et al., Acta Crystallographica E, 2008; COD 2218288). The relaxed volume is 7.1% smaller. In the measured cell, the relaxed fractional coordinates put every atom but H within 0.12 Å of its measured place, and every H within 0.28 Å. A measured place of H is often rough, above all where it was found with X-rays, which hardly see H and put it too near the atom that it is bonded to."], "notes_on_the_results": {"notes": ["DFT reaches this structure both by itself and after a learned potential has taken the relaxation's first steps. No distortion of lower symmetry was looked for, except any that an order of spins or orbitals brings, so the crystal may be unstable against one.", "Its volume ends 7% smaller than in the measured structure from which it began. The calculation leaves out thermal and zero-point expansion.", "The strongest bonds, judged by their lengths, form separate C₁₆H₁₀O₈ and H₂O groups, and the shortest contact between those is H–O at 1.48 Å. Between atoms other than H it is O–O at 2.52 Å.", "No moments survive from a start with parallel spins.", "The band gap is indirect, from the zone-boundary point k = (0, 0.5, 0) to the zone-boundary point k = (0.5, −0.5, 0). The least direct gap lies at the zone-boundary point k = (0.5, −0.5, 0). Here k is in the reciprocal axes of the conventional cell."]}, "run_times": {"relaxation_and_ground_state": ["The learned potential PET-MAD, first guess at the structure, which DFT may not use (74 atoms): 64 s on 4 vCPUs (AMD EPYC).", "r²SCAN+rVV10 single point, 2 runs (74 atoms, 12 k-points, spin-polarised): 8 to 19 s each on 16 vCPUs.", "r²SCAN+rVV10 relaxation, 5 runs (74 atoms): from 7 s (12 k-points, 2 steps) to 68 s (72 k-points, 2 steps) on 16 vCPUs, summing to 3.1 min.", "r²SCAN+rVV10 single point with band energies, 2 runs (74 atoms, 12 k-points): 17 s (bands at 77 k-points) and 27 s (bands at 30 k-points) on 16 vCPUs.", "Together these used 73 vCPU-minutes."]}}